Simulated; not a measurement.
{"formula": "C8H6CdCl2N4", "space_group": "Cmcm", "property": "Seebeck coefficient against doping and temperature", "of": {"carriers": "electrons"}, "method": {"name": "Boltzmann equation at a constant relaxation time, on r²SCAN's bands with spin–orbit coupling and without rVV10", "program": "The DFT code and BoltzTraP2 26.3.1", "known_error": "In our only tests with gaps over 1 eV in r²SCAN, on three oxides and TiCoSb, whose gaps reach 2.2 eV, it fell short of all 14 measured coefficients, typically by a third. Our checks add no k-points between the lines that a note describes, so a value can occasionally be off by several times what they show, above all where many bands cross near an edge, as in a supercell."}, "notes": ["Each mass is that of one parabolic band with as many electrons and the same conductivity or Seebeck coefficient.", "While one sign of carrier conducts, the coefficient depends on how the relaxation time changes with energy, and not on its length. The second set of values has scattering in proportion to the density of states, which in doped crystals missed measurements by more, nearly always falling short, and sometimes had the wrong sign.", "The highest power factor is sought among the dopings of 10¹⁷ to 10²¹ per cm³ that give the coefficient the carriers' own sign, and leave the Fermi level within 0.5 eV of the gap.", "Doping only moves the Fermi level in the static crystal's bands, which is crude at 10²¹ per cm³. Phonon drag and polarons are left out, and whether the crystal can be so doped or so heated isn't calculated.", "The remaining notes are on the crystal's structure and ground state.", "The gap in r²SCAN+rVV10 is typically 20 to 30% too narrow, by our tests."], "caution": "Some of these results are doubtful; see the notes after them.", "values": {"net_doping_per_cm3": [1e+18, 1e+19, 1e+20, 1e+21], "seebeck_coefficient_microvolt_per_K": {"300 K": [-698, -499, -301, -100], "600 K": [-737, -539, -340, -133], "900 K": [-755, -557, -358, -151]}, "seebeck_coefficient_with_scattering_by_density_of_states_microvolt_per_K": {"300 K": [-711, -513, -320, -137], "600 K": [-770, -572, -373, -166], "900 K": [-786, -587, -388, -179]}, "seebeck_coefficient_by_axis_microvolt_per_K": {"a": {"300 K": [-628, -430, -230, -19], "600 K": [-669, -470, -270, -64], "900 K": [-695, -496, -297, -95]}, "b": {"300 K": [-624, -425, -226, -18], "600 K": [-668, -469, -270, -66], "900 K": [-697, -498, -299, -100]}, "c": {"300 K": [-708, -510, -311, -105], "600 K": [-743, -545, -345, -136], "900 K": [-759, -560, -361, -153]}}, "conductivity_over_relaxation_time_1e18_per_ohm_m_s": {"300 K": [0.0059, 0.059, 0.59, 5.5], "600 K": [0.0055, 0.055, 0.55, 5.3], "900 K": [0.0052, 0.052, 0.52, 5.0]}, "conductivity_over_relaxation_time_by_axis_1e18_per_ohm_m_s": {"a": {"300 K": [0.0016, 0.016, 0.15, 0.71], "600 K": [0.00086, 0.0086, 0.082, 0.51], "900 K": [0.00061, 0.006, 0.058, 0.41]}, "b": {"300 K": [0.00076, 0.0076, 0.07, 0.32], "600 K": [0.00039, 0.0039, 0.037, 0.23], "900 K": [0.00028, 0.0028, 0.027, 0.19]}, "c": {"300 K": [0.015, 0.15, 1.5, 15], "600 K": [0.015, 0.15, 1.5, 15], "900 K": [0.015, 0.15, 1.5, 14]}}, "undoped_seebeck_coefficient_microvolt_per_K": {"900 K": -276}, "undoped_seebeck_coefficient_with_scattering_by_density_of_states_microvolt_per_K": {"900 K": -751}, "undoped_seebeck_coefficient_by_axis_microvolt_per_K": {"a": {"900 K": 1014}, "b": {"900 K": 932}, "c": {"900 K": -755}}, "undoped_conductivity_over_relaxation_time_1e18_per_ohm_m_s": {"900 K": 1.3e-05}, "undoped_conductivity_over_relaxation_time_by_axis_1e18_per_ohm_m_s": {"a": {"900 K": 7.7e-06}, "b": {"900 K": 2.6e-06}, "c": {"900 K": 2.7e-05}}, "undoped_carriers_of_each_sign_per_cm3": {"900 K": 1500000000000000.0}, "fermi_level_above_the_conduction_band_bottom_eV": {"300 K": [-0.15, -0.09, -0.03, 0.06], "600 K": [-0.34, -0.23, -0.1, 0.05], "900 K": [-0.54, -0.37, -0.19, 0.03]}, "conductivity_mass_in_electron_masses": {"300 K": [4.8, 4.8, 4.8, 5.1], "600 K": [5.1, 5.1, 5.2, 5.4], "900 K": [5.4, 5.4, 5.4, 5.6]}, "seebeck_mass_in_electron_masses": {"300 K": [4.9, 4.8, 4.8, 3.6], "600 K": [3.3, 3.3, 3.2, 2.6], "900 K": [2.5, 2.5, 2.5, 2.1]}, "highest_power_factor_over_relaxation_time_1e10_W_per_m_K2_s": {"300 K": 7.5, "600 K": 11, "900 K": 12}, "doping_at_that_power_factor_per_cm3": {"300 K": 4e+20, "600 K": 6e+20, "900 K": 7e+20}, "seebeck_coefficient_at_that_power_factor_microvolt_per_K": {"300 K": -182, "600 K": -187, "900 K": -190}, "gap_of_these_bands_eV": 2.14}, "structure": {"cell": {"a": 11.688, "b": 11.552, "c": 7.421}, "sites": [["Cd", "4c", 0, 0.0103, 0.25], ["C", "8g", 0.063, 0.4893, 0.25], ["C", "8g", 0.1269, 0.3881, 0.25], ["C", "8g", 0.1262, 0.5929, 0.25], ["C", "8g", 0.2452, 0.3984, 0.25], ["N", "8g", 0.2015, 0, 0.25], ["N", "8g", 0.2394, 0.5982, 0.25], ["H", "8g", 0.0844, 0.6766, 0.25], ["H", "8g", 0.0894, 0.3025, 0.25], ["H", "8g", 0.2003, 0.8229, 0.25], ["Cl", "8f", 0, 0.161, 0.5091]], "relaxed_in": "r²SCAN+rVV10", "starting_structure": "a measured one from the Crystallography Open Database"}, "ground_state": {"method": "r²SCAN+rVV10", "program": "dft", "energy_above_hull_meV_per_atom": 308, "magnetic_order": "none"}, "notes_on_the_results": {"notes": ["The bands have a gap of 2.14 eV, against a gap of 2.14 eV without spin–orbit coupling.", "Within 0.3 eV of their bottom, the conduction bands have minima at Γ (one valley).", "The sums count the calculated bands' states within 1.2 eV of the band edges, with BoltzTraP2's limit on the Fermi function's argument (fd._FD_XMAX) set to 60. For the second set, our script finds the mean squared velocity at each energy in bins of 0.005 meV, on up to eight randomly shifted k-meshes.", "BoltzTraP2 interpolated the bands from 864 k-points that symmetry leaves distinct, and misses further points near the edges by about 1 meV. The crystal's lattice planes lie up to 8.2 Å apart, so each k-point near a band edge was put on a line of 16 across the zone, at right angles to those planes. As a check, the sums were repeated with lines of half as many, with other random shifts. That changes the given tables of Seebeck coefficients and conductivities by 1% or less, with a coefficient's size taken as at least 86 μV/K and at most 500.", "The undoped values hang on the gap, and the coefficient above all on the assumption that electrons and holes have the same relaxation time. At 900 K they hold only for a perfect crystal, since a real one's defects can outnumber so few carriers. At 300 and 600 K so few carriers cross the gap that they aren't given.", "The values without an axis are for grains of all orientations side by side. It can conduct under 5% as well along a and along b as it does at best, so the coefficient there is of little use."]}, "run_times": {"this_property": ["r²SCAN single point (42 atoms, 3×3×3 k-mesh): 11 s on 4 vCPUs (AMD EPYC).", "r²SCAN single point (42 atoms, 96 k-points): 16 s on 16 vCPUs (AMD EPYC).", "r²SCAN single point with band energies, 2 runs (42 atoms, 3×3×3 k-mesh): 7 s (bands at 4 k-points) and 14 s (bands at 43 k-points) on 16 vCPUs (AMD EPYC).", "r²SCAN+SOC single point with band energies, 2 runs (42 atoms, 3×3×3 k-mesh): 37 s (bands at 24 k-points) and 2.1 min (bands at 95 k-points) on 16 vCPUs (Intel Xeon).", "r²SCAN+SOC single point with band energies, 4 runs (42 atoms, 3×3×3 k-mesh): from 83 s (bands at 195 k-points) to 5.4 min (bands at 196 k-points) on 16 vCPUs (Intel Xeon), summing to 16 min.", "BoltzTraP2, band interpolation and Boltzmann transport, 2 runs (42 atoms, 16 bands): 14 s (364 irreducible k-points) and 15 s (864 irreducible k-points) on 4 vCPUs (AMD EPYC).", "BoltzTraP2, band interpolation and search for valleys (42 atoms, 16 bands, 87 irreducible k-points): 2 s on 4 vCPUs (AMD EPYC).", "Together these used 5.1 vCPU-hours."]}}